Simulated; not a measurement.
{"material": "amorphous H₃₇B₃₆Si₂₇ at 2.069 g/cm³", "nominal_atomic_percent": {"B": 36.0, "H": 37.0, "Si": 27.0}, "how_its_cells_were_made": "Learned potentials (NEPs) cooled 6 melts of about 136 atoms (starting temperature 2000 to 2300 K) at 4.4 to 20 K/ps, at the stated density. Of several coolings of each, the amorphous one of lowest energy was annealed by the learned potential PET-MAD. The amorphous ones were 6 from NEP89. VASP, in r²SCAN+rVV10 without spin, then relaxed each glass's atoms at 0 K. Springs hindered gas molecules from forming while it was hot. The density is an input. So fast a quench leaves far more dangling bonds than a real film has, and the composition may really crystallise or unmix.", "cell": "Number 1 of 6. One cell's values scatter about the glass's.", "atoms_in_the_cell": {"B": 48, "H": 50, "Si": 36}, "structure": {"method": "A learned potential's quench, last relaxed in r²SCAN+rVV10 by our DFT code.", "cubic_cell_side_angstrom": 10.825, "positions_angstrom": {"B": [[7.32, 10.64, 3.59], [9.64, 10.49, 2.04], [6.95, 0.64, 1.97], [1.69, 3.59, 4.54], [9.94, 5.3, 9.54], [7.07, 7.24, 7.76], [4.55, 4.03, 4.56], [4.26, 2.38, 5.1], [8.71, 0.26, 4.59], [8.91, 9.88, 3.43], [8.04, 2.99, 3.74], [4.28, 8.43, 7.19], [7.38, 2.08, 1.18], [2.99, 4.75, 4.23], [9.9, 7.88, 8.41], [10.12, 0.32, 3.53], [9.08, 5.14, 8.05], [2.07, 4.85, 5.73], [10.03, 1.37, 2.06], [9.47, 2.99, 2.76], [3.07, 4.2, 7.0], [2.85, 6.55, 9.59], [3.68, 9.92, 6.61], [9.05, 2.5, 1.16], [9.13, 6.21, 10.72], [3.26, 3.06, 3.86], [8.33, 8.32, 8.16], [4.59, 3.68, 6.25], [6.76, 2.23, 2.82], [10.41, 6.93, 9.77], [8.06, 5.19, 9.59], [7.53, 1.46, 4.3], [7.51, 5.57, 7.85], [6.6, 6.31, 9.1], [7.95, 10.12, 2.03], [3.35, 2.51, 6.57], [1.77, 3.21, 6.29], [8.85, 6.8, 7.3], [5.24, 9.26, 6.05], [7.92, 3.43, 2.09], [3.82, 5.12, 5.72], [7.6, 6.75, 10.44], [2.51, 2.1, 5.08], [10.42, 6.21, 8.2], [9.35, 1.84, 4.15], [8.87, 7.98, 9.95], [7.07, 7.93, 9.33], [8.56, 0.72, 1.06]], "H": [[8.23, 9.38, 7.53], [0.99, 7.6, 6.61], [6.28, 9.71, 6.42], [0.58, 5.94, 7.62], [4.79, 0.03, 3.69], [7.52, 9.19, 1.45], [5.62, 2.46, 2.96], [10.32, 9.72, 1.46], [6.47, 10.01, 4.08], [2.86, 5.53, 3.35], [4.79, 4.1, 2.18], [8.61, 0.36, 10.75], [2.0, 6.81, 8.8], [9.62, 4.36, 5.49], [1.8, 8.92, 8.02], [6.39, 7.45, 6.83], [10.03, 2.22, 5.05], [1.27, 5.67, 5.96], [3.78, 1.83, 7.53], [8.8, 10.73, 5.73], [4.58, 10.38, 5.74], [3.54, 7.51, 7.09], [9.02, 6.9, 6.11], [10.56, 4.38, 9.95], [9.24, 8.81, 3.98], [0.28, 1.46, 1.55], [7.21, 6.89, 0.81], [4.36, 6.15, 5.96], [8.85, 7.81, 1.8], [5.57, 3.76, 6.88], [6.69, 2.33, 0.23], [9.04, 8.92, 10.65], [7.7, 4.16, 10.06], [6.37, 8.77, 9.79], [0.41, 0.12, 3.93], [6.89, 4.91, 7.08], [6.88, 1.65, 5.38], [2.09, 1.01, 4.83], [4.99, 1.46, 4.95], [9.55, 2.92, 0.17], [5.51, 5.88, 9.26], [7.79, 3.85, 4.52], [7.61, 4.53, 1.77], [5.0, 8.36, 8.18], [0.55, 7.24, 10.38], [3.97, 6.55, 9.13], [0.35, 9.08, 4.88], [5.54, 4.34, 4.0], [9.38, 5.93, 1.02], [2.74, 9.53, 5.98]], "Si": [[2.97, 7.94, 3.95], [4.74, 8.77, 1.21], [6.8, 6.44, 3.93], [4.03, 9.76, 8.69], [2.61, 0.61, 7.38], [10.06, 0.78, 8.8], [5.18, 7.93, 4.6], [5.62, 10.81, 0.69], [1.41, 9.23, 0.94], [2.82, 2.44, 2.05], [1.32, 3.88, 1.06], [8.76, 7.41, 3.2], [0.28, 2.58, 7.52], [1.61, 7.29, 2.15], [2.23, 0.24, 2.1], [7.94, 0.33, 8.17], [4.06, 1.61, 0.32], [0.37, 9.34, 8.1], [6.2, 2.33, 8.71], [3.87, 9.88, 3.09], [2.96, 4.6, 8.93], [3.13, 8.41, 10.4], [4.77, 5.04, 1.05], [0.24, 4.09, 3.17], [5.92, 6.87, 1.82], [2.41, 0.98, 9.67], [1.0, 7.76, 5.15], [10.8, 6.39, 3.57], [5.96, 0.12, 9.25], [1.29, 3.11, 9.65], [0.61, 10.46, 10.11], [4.77, 3.62, 10.04], [9.29, 3.69, 6.78], [2.6, 5.79, 0.66], [0.4, 0.34, 6.6], [7.55, 2.18, 6.95]]}}, "density": {"method": "It's an input.", "g_per_cm3": 2.07}, "pressure": {"method": "The static pressure at that density, in r²SCAN+rVV10 by our DFT code.", "known_error": "It was within 1.5 GPa of VASP's in 19 films. It depends on the quench, and isn't a prediction of a deposited film's stress.", "gpa": 8.5}, "thermal_conductivity": {"method": "Calculated by the harmonic theory of Allen and Feldman, in r²SCAN+rVV10 without spin, by our plane-wave PAW DFT code. That relaxed the cell's atoms again at its volume, to 0.003 eV/Å, and found its force constants by perturbation theory, at 500 eV and the k-point (¼, ¼, ¼). They were interpolated to 4×4×4 wavevectors, with the long-ranged forces of the Born charges. A mode's diffusivity sums its couplings to the others by the heat flux, and we gave that sum's delta function a Gaussian's standard deviation of 1.7 meV, which is four spacings of the lower half of the modes. The modes have Bose–Einstein statistics, and the structure is frozen at every temperature. Anharmonicity, the long free paths of sound waves, any electrons' heat and a film's interfaces are left out.", "known_error": "It failed its check, and can read far too low. For 17 films of silicon nitride, silicon and carbon at room temperature, it gave a median 0.7 of the measured value, and 0.4 to 1.0 for eight in ten. It told them apart no better than one constant does. Hydrogenated silicon came out at a third of the measured value, and a bulk diamond-like carbon at under a tenth. Three carbon films read 0.8 to 1.5 at room temperature, and 0.4 to 0.9 at 100 K.", "cautions": ["Some of these results are doubtful; see the notes after them."], "at_300_k_w_per_m_k": 0.499, "along_x_y_and_z_at_300_k_w_per_m_k": [0.51, 0.509, 0.478], "by_temperature_w_per_m_k": {"100 K": 0.298, "150 K": 0.379, "200 K": 0.432, "250 K": 0.471, "300 K": 0.499, "400 K": 0.537, "500 K": 0.559, "600 K": 0.574}, "notes_on_the_results": {"cautions": ["In this cell, halving or doubling the Gaussian changes the value at 100 K by 12%."]}}, "dielectric_response": {"method": "Perturbation theory in r²SCAN+rVV10 by our DFT code, on a shifted 2×2×2 mesh, with the ions' part from the harmonic modes at Γ. One soft mode can dominate that part in a cell.", "known_error": "These weren't checked against measurements, and defect levels in a quenched cell's gap can inflate them. In 16 cells the electronic constant was a median 7% above that of a method in VASP, and the static one 11%.", "electronic_dielectric_constant": 11.0, "static_dielectric_constant": 15.1, "mean_born_charges_e": {"B": -0.12, "H": -0.39, "Si": 0.71}}, "run_times": ["r²SCAN+rVV10 relaxation, perturbation theory with a field and Allen–Feldman sums in our DFT code (134 atoms): 719 s on 16 vCPUs (AMD EPYC)."]}